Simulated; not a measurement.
{"formula": "LaCuO2", "space_group": "R-3m", "property": "core-level shift in X-ray photoemission", "of": {"line": "Cu 2p", "reference": "copper, in space group 225"}, "method": {"name": "r²SCAN without spin–orbit coupling, with a core electron taken out of one atom in a supercell of 64 atoms, and the valence electrons relaxed (ΔSCF). Our own script subtracts the reference crystal's result", "program": "VASP 6.6.1, with our DFT code and pydefect 0.10.1 for a charged supercell's images", "known_error": "In our tests on 16 lines of oxides with a gap, 11 shifts were 0.4 to 1.5 eV above the measured ones, by 1.1 on average, and the others, which were Ti's and those of the narrow-gap Bi₂O₂Se, were up to 0.8 below them."}, "notes": ["The hole leaves the supercell charged. The screening part includes a correction of +0.43 eV for its periodic images, with the electrons' permittivity of 4.2 to 4.8 that our DFT code gives in r²SCAN.", "Counted from the valence band's top, as the known error's measurements of such crystals are too, a shift tells as much of that top as of the atom's charge. Counted from the Fermi level, as most spectra are, the line would lie higher by up to that top's real distance from the conduction band. The top is r²SCAN's, whose error differs between kinds of state, so a small shift between two crystals with unlike tops may be the functional's.", "A positive shift is a higher binding energy than the reference's. The initial-state part is from the level's depth in the ground state, and the screening part is positive where the hole is screened less well than in the reference. Satellites, vibrations and surfaces are left out.", "The level's depth is from the crystal's own cell, and the screening part from two runs of the supercell with the same settings, with the hole and without. There the hole's atom is a species of its own, and the others may have softer PAW files.", "The reference was calculated at its measured structure.", "The remaining notes are on the crystal's structure and ground state.", "r²SCAN binds monovalent Cu in oxides too weakly against divalent Cu and the metal, by about 0.1 eV for each Cu atom in our test against measurement. So it makes Cu₂O unstable against CuO and Cu, though the real one is stable.", "r²SCAN puts Cu's and Ag's filled d levels too high, so such a compound's gap is typically 0.8 to 1.5 eV too narrow, and can close."], "values": {"binding_energy_from_the_valence_band_top_eV": 932.13, "binding_energy_shift_eV": -0.57, "initial_state_part_eV": -1.83, "screening_part_eV": 1.26, "counted_from": "the valence band's top", "reference_counted_from": "the Fermi level"}, "structure": {"cell": {"a": 3.852, "c": 16.89}, "sites": [["La", "3a", 0, 0, 0], ["Cu", "3b", 0, 0, 0.5], ["O", "6c", 0, 0, 0.3937]], "relaxed_in": "r²SCAN", "starting_structure": "a measured one from the Crystallography Open Database"}, "ground_state": {"method": "r²SCAN", "program": "our DFT code", "energy_above_hull_meV_per_atom": 19, "magnetic_order": "none"}, "run_times": {"this_property": ["Our DFT code, r²SCAN DFPT permittivity and Born charges with their ground state (4 atoms, 256 k-points, 256-point k-mesh for the field's response in a reduced basis): 2.3 min on 4 vCPUs (Intel Xeon).", "pydefect, image-charge correction: 2 s on 4 vCPUs (AMD EPYC).", "Its runs, timed or not, include those on its reference."]}}